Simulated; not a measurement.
{"formula": "KNaRuF6", "space_group": "P-31c", "property": "Mössbauer parameters", "of": {"nucleus": "99Ru"}, "method": {"name": "r²SCAN", "program": "dft", "known_error": "In our tests its isomer shifts missed 11 measured ones by 0.06 mm/s on average, of a range of 1.9."}, "notes": ["The parameters are for atoms at rest. Velocities are for the γ ray of 89.4 keV. The coupling is eQVzz, for the excited level's tabulated quadrupole moment Q of +231 mb (Stone, IAEA, INDC(NDS)-0833, 2021).", "The hyperfine field rests on the calculated magnetic order, leaves out its orbital and dipolar parts, which can be as large, and isn't given as a value. In our tests on two oxides, with parallel spins, it was 0.9 and 2.9 times the measured one.", "The isomer shift is against Ru metal, from the density at the nucleus by a straight line that is fitted to the measured shifts of 11 sites. Four of those are complex ions, which we calculated in salts of our own choice. We haven't compared this nucleus's calculated couplings with measured ones.", "The gradients are those of the magnetic state, whose order, uneven filling of the orbitals or slight distortion can give a site a gradient or an asymmetry that the structure's symmetry forbids.", "The gradient at Ru depends on how its open d shell is filled, which spin–orbit coupling, left out here, can change. In our tests on four salts of Fe with nearly degenerate d orbitals, the splittings were mostly 1.6 to 3 times too large.", "The remaining notes are on the crystal's structure and ground state.", "r²SCAN can choose the wrong magnetic order, or give one to a crystal that really has none."], "caution": "The crystal's structure or ground state is in some doubt; see the notes after the results.", "values": {"sites": {"Ru": {"isomer_shift_mm_per_s": -0.33, "quadrupole_coupling_mm_per_s": 1.98, "Vzz_1e21_V_per_m2": 25.6, "asymmetry": 0.06, "Vzz_axis": "at 43° to its shortest bond (to F)", "contact_hyperfine_field_T": null}}}, "structure": {"cell": {"a": 5.656, "c": 10.941}, "sites": [["K", "2b", 0, 0, 0], ["Na", "2c", "1/3", "2/3", 0.25], ["Ru", "2d", "2/3", "1/3", 0.25], ["F", "12i", 0.0487, 0.391, 0.6496]], "relaxed_in": "r²SCAN", "starting_structure": "a calculated one from the Alexandria database"}, "ground_state": {"method": "r²SCAN", "program": "dft", "energy_above_hull_meV_per_atom": 21, "magnetic_order": "ferromagnetic", "kind_of_order_is_decided_in_this_method": false}, "notes_on_the_results": {"notes": ["At Ru the calculation gives a contact hyperfine field of −42.3 T, counted as positive along the crystal's net spin moment.", "By Löwdin's projections, Ru's d orbitals hold 5.85 electrons, and dxy + dx²−y² − (dxz + dyz)/2 − dz² is +0.69, with z along the axis of Vzz. These counts move charge from anions to cations, so they compare only between sites with like neighbours, and to about 0.03 electron. A positive imbalance makes Vzz more positive, but uneven p orbitals, which aren't counted, often outweigh it.", "The remaining notes are on the crystal's structure and ground state.", "The magnetic order is undecided, since the lowest states are too close to rank with confidence.", "A distortion to a lower symmetry strains the crystal by up to 0.8% and shifts atoms by up to 0.03 Å, which is averaged out in the structure that is given.", "Without a U, the gap in r²SCAN of a compound with moments on an open d shell can be several times too narrow.", "The ground state leaves out spin–orbit coupling, which is strong on Ru, and can change or remove the moments, and with them the order and any gap."]}, "run_times": {"this_property": ["r²SCAN single point with electric field gradients (18 atoms, 147 k-points, spin-polarised): 33 s on 16 vCPUs (Intel Xeon).", "r²SCAN single point (18 atoms, 147 k-points, spin-polarised): 33 s on 16 vCPUs (Intel Xeon).", "Together these used 18 vCPU-minutes."]}}